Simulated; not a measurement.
{"formula": "Ti2V3Cr", "space_group": "R-3m", "property": "electric field gradients and quadrupole couplings", "method": {"name": "r²SCAN", "program": "dft", "known_error": "In our tests on 74 crystals, none a known magnet or with a U, 83 quadrupole couplings lay typically 10% from the measured ones, but small ones can be far off, and in four salts with nearly degenerate d orbitals Fe's Mössbauer splittings were mostly 1.6 to 3 times too large."}, "notes": ["The gradients are for atoms at rest. Vzz is the tensor's principal value of largest size. A coupling is the size of eQVzz/h, for the isotope's tabulated quadrupole moment Q (Stone, IAEA, INDC(NDS)-0833, 2021).", "The gradients are those of the magnetic state, whose order, uneven filling of the orbitals or slight distortion can give a site a gradient or an asymmetry that the structure's symmetry forbids. Where it makes a site's atoms differ, the largest is given. An NQR line leaves out the hyperfine field of that order, which would split it.", "The remaining notes are on the crystal's structure and ground state.", "r²SCAN puts the magnetic metals Cr, Fe and Co too low in energy beside many of their compounds, so one that has been made can seem unstable, most of all where that element is among its competing phases.", "r²SCAN can give a metal moments that are too large, or that the real one lacks, and can choose the wrong order."], "caution": "Some of these results are doubtful; see the notes after them.", "values": {"sites": {"Ti": {"Vzz_1e21_V_per_m2": 0.41, "asymmetry": 0.0, "isotope": "49Ti", "quadrupole_coupling_size_MHz": 2.45, "highest_NQR_line_MHz": 0.525}, "V": {"Vzz_1e21_V_per_m2": -0.37, "asymmetry": 0.65, "Vzz_axis": "at 21° to its shortest bond (to Cr)", "isotope": "51V", "quadrupole_coupling_size_MHz": 0.47, "highest_NQR_line_MHz": 0.096}, "Cr": {"Vzz_1e21_V_per_m2": 2.37, "asymmetry": 0.0, "isotope": "53Cr", "quadrupole_coupling_size_MHz": 8.6, "highest_NQR_line_MHz": 4.3}}}, "structure": {"cell": {"a": 5.068, "c": 11.903}, "sites": [["Ti", "6c", 0, 0, 0.3742], ["V", "9d", 0.5, 0, 0.5], ["Cr", "3a", 0, 0, 0]], "relaxed_in": "r²SCAN", "starting_structure": "a guess, made by putting other elements into a known structure and scaling its cell"}, "ground_state": {"method": "r²SCAN", "program": "dft", "energy_above_hull_meV_per_atom": 83, "magnetic_order": "ferrimagnetic", "kind_of_order_is_decided_in_this_method": false}, "notes_on_the_results": {"notes": ["By Löwdin's projections, V's d orbitals hold 4.04 electrons, and dxy + dx²−y² − (dxz + dyz)/2 − dz² is −0.02, with z along the axis of Vzz. These counts move charge from anions to cations, so they compare only between sites with like neighbours, and to about 0.03 electron. A positive imbalance makes Vzz more positive, but uneven p orbitals, which aren't counted, often outweigh it.", "At Ti and Cr, a coarser mesh of k-points may change the gradient by up to a quarter, or by 0.04 × 10²¹ V/m² where it is small.", "The remaining notes are on the crystal's structure and ground state.", "The magnetic order is undecided, since the lowest states are too close to rank with confidence."]}, "run_times": {"this_property": ["r²SCAN single point with electric field gradients, 2 runs (6 atoms, spin-polarised): 40 s (13×13×13 k-mesh) and 73 s (17×17×17 k-mesh) on 16 vCPUs (AMD EPYC).", "r²SCAN single point (6 atoms, 10×10×10 k-mesh, spin-polarised): 52 s on 4 vCPUs (AMD EPYC).", "Together these used 34 vCPU-minutes."]}}